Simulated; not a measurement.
{"property": "core-level binding energies and their shifts (XPS)", "surface": "bare Ge(100), with buckled dimers (p(2×2))", "species": "CCTBA (dicobalt hexacarbonyl tert-butylacetylene), adsorbed whole. 1 of its Co is bonded to 1 Ge of the surface; 1 of its C is bonded to 1 Ge of the surface. Within the adsorbate 1 Co–C bond opened and 1 Co–C bond formed.", "structure_from": "r²SCAN+rVV10 in our DFT code relaxed it, after a search with a learned potential. It's the lowest structure found in which the adsorbate stays whole, and its reactions, which may lead lower, weren't searched for. In that functional it lies at -1.71 eV from the clean slab and the free adsorbate.", "series": ["Core levels after adsorption of CCTBA on the bare (100) faces of group IV, changing the crystal", "Core levels after adsorption of CCTBA on Ge(100), changing how the surface is ended"], "slab": "The slab was cut from the bulk crystal, with 7 atomic layers and an H-capped back. The lowest 2 layers and their H are held. Here its cell has 56 Ge, 26 H, 12 C, 2 Co and 6 O in all, on 1.28 nm², which makes 0.78 of the added species per nm². The p(2×2) buckling stands in for the real face's closely related c(4×2).", "definition": "A binding energy is the energy that takes one electron out of that atom's core shell, with the other electrons relaxed and the nuclei held, as in the main line of an X-ray photoelectron spectrum (XPS). It counts from the clean face's vacuum level, with the substrate's own lines held where they are on the clean face, as spectra are aligned in practice. A measured spectrum counts from the sample's Fermi level, and so lies several eV lower, so it's the distances between the lines here, the substrate's included, that compare with one. A shift is this line less the other, so that a positive one is a higher binding energy. Its initial-state part is the change in the depth of the shell's Kohn–Sham level without a hole, and its final-state part is the rest, which is negative where the hole is better screened. Satellites, multiplets and vibrations are left out.", "method": "Plane-wave PAW DFT in VASP 6.6.1, in r²SCAN, HSE06 and PBEsol, all on that one structure, with a cutoff of 450 eV, real-space projectors, Gaussian smearing of 0.05 eV, a shifted 2×2 mesh, and the Coulomb kernel cut off across the vacuum. The PAW files are Ge_d, H, C, Co and O. Each energy is the difference of two self-consistent total energies, with and without the hole (ΔSCF). The hole is spherical and has no spin, and the rest of the core is frozen. The runs have no spin. The electron leaves the slab. Our own classical correction turns the thin slab, with a hole in every cell, into a thick solid with one hole. It treats the hole as a charge in a layered dielectric (after Komsa and Pasquarello, Phys. Rev. Lett. 110, 095505, 2013), whose permittivity is the slab's own answer to a field in r²SCAN. With a hole the bands' fillings are held, with few or no empty bands, so VASP's warnings of too few bands and of their order are expected. The energy is minimised until a step gains under 3 meV, or for at most 16 steps (twice, if those still gain over 30), in PBEsol from the ground state's orbitals, and then in each other functional from the last one's. That aims at the state which grows out of the ground state, though where the hole pulls an empty level down, electrons can drift into it. Ge's 3d shell is in the valence, so a hole in its 3p shell stands in for one in 3d. HSE06 took one point of that mesh, plus r²SCAN's change from there to the whole mesh. Charges are Bader's, from critic2, and count the hole's own. They're only a rough guide to a shift, since a hole makes its atom's basin swell, and the border between two atoms of one element moves easily. So a species' gain of Bader electrons overstates what the hole draws from the slab, most of all where its atom is bonded to the surface. A bond here is a distance within about 0.4 Å of the sum of two covalent radii.", "scale": "The calculation gives only differences, so each functional is made to match one measured line of each element, which no shift depends on: Co 2p3/2 at 778.06 eV from the Fermi level in CoTe₂ (as given by Shelke et al., 2025), with HSE06 made to match r²SCAN on CoCp(CO)2 gas instead; C 1s at 290.84 eV in CH4 gas (as given by Wang and Chong, 2025); O 1s at 539.9 eV in H2O gas (as given by Ozaki et al., 2016); Ge 3d5/2 at 36.85 eV in GeH4 gas (our estimate from the unresolved doublet's 36.9 eV in Perry and Jolly, 1973, on a later calibration). ", "known_errors": "Our lab check was on bare and ended faces of Si, Ge, diamond and SiC, small organic molecules on Si and Ge, and bare III–V faces. r²SCAN missed 31 measured shifts between two lines of one element in one sample by 0.12 eV on average, or 25% of their mean size (HSE06 by 0.12 eV and PBEsol by 0.14 eV), and by 0.6 at most, and had the right sign in 24 of the 25 of 0.2 eV or more. It missed 6 distances between lines of unlike elements by 0.17 eV on average, or 0.06% (HSE06 by 0.16 eV and PBEsol by 0.24 eV), and by 0.3 at most. In a change of those from one species or surface to another it missed by 0.23 eV, or 25% of the changes' mean size. That met our own marks. It had no case like this one, with such a species on this sort of substrate, so these values' errors may be larger. A transition metal's own line in a compound is less sure: r²SCAN missed 6 measured shifts of Ti, Cr, Fe and Co between gases by 0.45 eV on average, or 18% (HSE06 by 0.30 eV). The scale of Co is set in a metallic crystal, and carries over to other materials less well. On such scales r²SCAN's binding energies of gases were off from measurements by -0.1 to +0.1 eV for Sn, -1.2 to -0.3 eV for Ti, -1.1 to -0.3 eV for Cr, +0.3 to +0.4 eV for Fe and +0.2 to +0.9 eV for Co (at most 0.3%), and no other element was tested. A distance between such a line and another element's has that error too, and shifts between like compounds should be surer. On the molecules by which we chose the PAW files, r²SCAN's shifts differed on average from those of all-electron PySCF, whose whole core relaxes, by 0.04 eV for Co (5%; 2 molecules; 0.17 eV in the final-state part alone), 0.05 eV for C (1%; 10 molecules; 0.03 eV in the final-state part alone), 0.03 eV for O (2%; 8 molecules; 0.05 eV in the final-state part alone) and 0.04 eV for Ge (1%; 5 molecules; 0.10 eV in the final-state part alone). In tests on a few insulators and semiconductors, a line moved by 0.03 eV on average and 0.16 at most with the holes twice as far apart, at the same coverage (21 holes, in PBEsol); by 0.03 eV on average and 0.10 at most with a thicker slab (9 holes, in PBEsol); by 0.01 eV on average and 0.08 at most with a finer k-mesh (15 holes, in PBEsol); by 0.03 eV on average and 0.13 at most with a cutoff of 600 eV and exact projectors (9 holes, in r²SCAN). No shift of a surface species from a free molecule was checked against measurements, and such a one also has the error of the face's vacuum level. The lines are for this coverage, and include the field of the species in the other cells. In three PBEsol tests outside metals, a quarter of the coverage moved a line by 0.14 to 0.37 eV, or 14 to 27% of the species' change to the vacuum level. A line also depends on its structure: bonds 0.02 Å shorter moved one molecule's Hf 4f by 0.22 eV.", "doubts_on_the_structure": ["It counts as whole, but has 1 Co–C bond stretched by over 18%, and so has gone part of the way to a reaction."], "not_calculated": "The lines of 1 further sort of atom in or beside the species.", "substrate": {"about": "Its own lines are of a hole on one atom near the clean slab's middle, which is only 4 Å under its outermost atoms, moved by their initial-state shifts to the mean of that element's atoms there.", "binding_energy_eV": {"Ge 3d5/2": {"r²SCAN": 33.8, "HSE06": 33.82, "PBEsol": 33.82}}, "standard_deviation_of_those_atoms'_levels_in_r²SCAN_eV": {"Ge": 0.07}, "electronic_permittivity_in_the_slab's_middle_in_r²SCAN": 16.2, "change_of_the_vacuum_level_from_the_clean_face's_in_r²SCAN_eV": 0.09}, "lines": [{"line": "Co 2p3/2", "atom": "Co1", "which_is": "Co in CCTBA, bonded to 5 C and Co, and to Ge of the surface", "atoms_like_it_with_itself": 1, "bond_lengths_ang": {"C": [1.75, 1.75, 1.87, 1.97, 2.24], "Co": [2.49], "surface Ge": [2.47]}, "height_over_the_clean_face's_outermost_heavy_atom_ang": 2.0, "binding_energy_eV": {"r²SCAN": 785.06, "HSE06": 784.97, "PBEsol": 784.94}, "shifts": [{"from": "free CCTBA's Co bonded to 5 C and Co", "eV": {"r²SCAN": -1.79, "HSE06": -1.66, "PBEsol": -1.9}, "initial-state_part_in_r²SCAN_eV": -0.06, "final-state_part_in_r²SCAN_eV": -1.73}], "in_r²SCAN": {"bader_charge_without_and_with_the_hole_e": [0.48, 0.34], "species'_gain_of_bader_electrons_with_the_hole": 0.43, "correction_for_the_hole's_images_already_included_eV": 2.71}}, {"line": "C 1s", "atom": "C2", "which_is": "C in CCTBA, bonded to 2 C and Co, and to Ge of the surface", "atoms_like_it_with_itself": 1, "bond_lengths_ang": {"C": [1.4, 1.53], "Co": [2.24], "surface Ge": [2.06]}, "height_over_the_clean_face's_outermost_heavy_atom_ang": 1.6, "binding_energy_eV": {"r²SCAN": 288.65, "HSE06": 288.7, "PBEsol": 288.81}, "shifts": [{"from": "free CCTBA's C bonded to 2 C and 2 Co", "eV": {"r²SCAN": -1.67, "HSE06": -1.58, "PBEsol": -1.75}, "initial-state_part_in_r²SCAN_eV": 0.21, "final-state_part_in_r²SCAN_eV": -1.88}], "in_r²SCAN": {"bader_charge_without_and_with_the_hole_e": [-0.39, -1.21], "species'_gain_of_bader_electrons_with_the_hole": 0.51, "correction_for_the_hole's_images_already_included_eV": 2.69}}, {"line": "O 1s", "atom": "O3", "which_is": "O in CCTBA, bonded to C", "atoms_like_it_with_itself": 1, "bond_lengths_ang": {"C": [1.16]}, "height_over_the_clean_face's_outermost_heavy_atom_ang": 4.9, "binding_energy_eV": {"r²SCAN": 537.06, "HSE06": 537.08, "PBEsol": 537.02}, "shifts": [{"from": "free CCTBA's O bonded to C", "eV": {"r²SCAN": -2.46, "HSE06": -2.43, "PBEsol": -2.52}, "initial-state_part_in_r²SCAN_eV": -0.65, "final-state_part_in_r²SCAN_eV": -1.81}], "in_r²SCAN": {"bader_charge_without_and_with_the_hole_e": [-1.15, -0.7], "species'_gain_of_bader_electrons_with_the_hole": 0.36, "correction_for_the_hole's_images_already_included_eV": 2.94}}, {"line": "O 1s", "atom": "O4", "which_is": "O in CCTBA, bonded to C", "atoms_like_it_with_itself": 5, "bond_lengths_ang": {"C": [1.14]}, "height_over_the_clean_face's_outermost_heavy_atom_ang": 4.6, "doubt": "Its energy was slow to settle, probably as electrons drifted into a level that the hole pulls down. So every functional's value may include some or all of that transfer, and a measured line may be split, or lie higher. ", "binding_energy_eV": {"r²SCAN": 538.26, "HSE06": 538.37, "PBEsol": 538.2}, "shifts": [{"from": "free CCTBA's O bonded to C", "eV": {"r²SCAN": -1.26, "HSE06": -1.14, "PBEsol": -1.34}, "initial-state_part_in_r²SCAN_eV": 0.17, "final-state_part_in_r²SCAN_eV": -1.43}], "in_r²SCAN": {"bader_charge_without_and_with_the_hole_e": [-1.15, -0.69], "species'_gain_of_bader_electrons_with_the_hole": 0.33, "range_of_the_like_atoms'_initial-state_shifts_from_this_one_eV": [-0.23, 0.37], "correction_for_the_hole's_images_already_included_eV": 2.97}}, {"line": "Co 2p3/2", "atom": "Co5", "which_is": "Co in CCTBA, bonded to 5 C and Co", "atoms_like_it_with_itself": 1, "bond_lengths_ang": {"C": [1.76, 1.78, 1.8, 1.97, 2.03], "Co": [2.49]}, "height_over_the_clean_face's_outermost_heavy_atom_ang": 3.3, "binding_energy_eV": {"r²SCAN": 785.53, "HSE06": 785.51, "PBEsol": 785.41}, "shifts": [{"from": "free CCTBA's Co bonded to 5 C and Co", "eV": {"r²SCAN": -1.37, "HSE06": -1.17, "PBEsol": -1.48}, "initial-state_part_in_r²SCAN_eV": 0.23, "final-state_part_in_r²SCAN_eV": -1.6}], "in_r²SCAN": {"bader_charge_without_and_with_the_hole_e": [0.6, 0.45], "species'_gain_of_bader_electrons_with_the_hole": 0.39, "correction_for_the_hole's_images_already_included_eV": 2.84}}, {"line": "C 1s", "atom": "C6", "which_is": "C in CCTBA, bonded to O and Co", "atoms_like_it_with_itself": 5, "bond_lengths_ang": {"O": [1.14], "Co": [1.76]}, "height_over_the_clean_face's_outermost_heavy_atom_ang": 4.1, "doubt": "Its energy was slow to settle, probably as electrons drifted into a level that the hole pulls down. So every functional's value may include some or all of that transfer, and a measured line may be split, or lie higher. ", "binding_energy_eV": {"r²SCAN": 291.98, "HSE06": 292.46, "PBEsol": 291.92}, "shifts": [{"from": "free CCTBA's C bonded to O and Co (the mean of 6 such atoms, at 293.23 eV in r²SCAN, which lie from 293.15 to 293.38)", "eV": {"r²SCAN": -1.25, "HSE06": -1.12, "PBEsol": -1.32}, "initial-state_part_in_r²SCAN_eV": 0.27, "final-state_part_in_r²SCAN_eV": -1.52}], "in_r²SCAN": {"bader_charge_without_and_with_the_hole_e": [1.02, 0.45], "species'_gain_of_bader_electrons_with_the_hole": 0.36, "range_of_the_like_atoms'_initial-state_shifts_from_this_one_eV": [-0.12, 0.25], "correction_for_the_hole's_images_already_included_eV": 2.94}}, {"line": "C 1s", "atom": "C7", "which_is": "C in CCTBA, bonded to H, C and 2 Co", "atoms_like_it_with_itself": 1, "bond_lengths_ang": {"H": [1.09], "C": [1.4], "Co": [1.97, 1.97]}, "height_over_the_clean_face's_outermost_heavy_atom_ang": 1.7, "doubt": "Its energy was slow to settle, probably as electrons drifted into a level that the hole pulls down. So every functional's value may include some or all of that transfer, and a measured line may be split, or lie higher. ", "binding_energy_eV": {"r²SCAN": 288.68, "HSE06": 288.68, "PBEsol": 288.83}, "shifts": [{"from": "free CCTBA's C bonded to H, C and 2 Co", "eV": {"r²SCAN": -1.5, "HSE06": -1.43, "PBEsol": -1.55}, "initial-state_part_in_r²SCAN_eV": 0.29, "final-state_part_in_r²SCAN_eV": -1.79}], "in_r²SCAN": {"bader_charge_without_and_with_the_hole_e": [-0.35, -1.17], "species'_gain_of_bader_electrons_with_the_hole": 0.37, "correction_for_the_hole's_images_already_included_eV": 2.74}}, {"line": "C 1s", "atom": "C8", "which_is": "C in CCTBA, bonded to O and 2 Co", "atoms_like_it_with_itself": 1, "bond_lengths_ang": {"O": [1.16], "Co": [1.87, 2.03]}, "height_over_the_clean_face's_outermost_heavy_atom_ang": 3.9, "doubt": "Its energy was slow to settle, probably as electrons drifted into a level that the hole pulls down. So every functional's value may include some or all of that transfer, and a measured line may be split, or lie higher. ", "binding_energy_eV": {"r²SCAN": 291.37, "HSE06": 291.75, "PBEsol": 291.38}, "shifts": [{"from": "free CCTBA's C bonded to O and Co (the mean of 6 such atoms, at 293.23 eV in r²SCAN, which lie from 293.15 to 293.38)", "eV": {"r²SCAN": -1.86, "HSE06": -1.84, "PBEsol": -1.86}, "initial-state_part_in_r²SCAN_eV": 0.09, "final-state_part_in_r²SCAN_eV": -1.95}], "in_r²SCAN": {"bader_charge_without_and_with_the_hole_e": [0.89, 0.26], "species'_gain_of_bader_electrons_with_the_hole": 0.39, "correction_for_the_hole's_images_already_included_eV": 2.86}}, {"line": "C 1s", "atom": "C9", "which_is": "C in CCTBA, bonded to 3 H and C", "atoms_like_it_with_itself": 3, "bond_lengths_ang": {"H": [1.09, 1.09, 1.09], "C": [1.53]}, "height_over_the_clean_face's_outermost_heavy_atom_ang": 2.0, "binding_energy_eV": {"r²SCAN": 288.84, "HSE06": 288.84, "PBEsol": 288.79}, "shifts": [{"from": "free CCTBA's C bonded to 3 H and C", "eV": {"r²SCAN": -1.64, "HSE06": -1.58, "PBEsol": -1.7}, "initial-state_part_in_r²SCAN_eV": -0.09, "final-state_part_in_r²SCAN_eV": -1.55}], "in_r²SCAN": {"bader_charge_without_and_with_the_hole_e": [-0.04, -1.12], "species'_gain_of_bader_electrons_with_the_hole": 0.16, "range_of_the_like_atoms'_initial-state_shifts_from_this_one_eV": [0.0, 0.08], "correction_for_the_hole's_images_already_included_eV": 2.77}}, {"line": "Ge 3d5/2", "atom": "Ge10", "which_is": "surface Ge bonded to 3 Ge, and to C of the species", "atoms_like_it_with_itself": 1, "bond_lengths_ang": {"Ge": [2.47, 2.47, 2.48], "species C": [2.06]}, "height_over_the_clean_face's_outermost_heavy_atom_ang": -0.4, "binding_energy_eV": {"r²SCAN": 33.66, "HSE06": 33.7, "PBEsol": 33.69}, "shifts": [{"from": "the substrate's own line", "eV": {"r²SCAN": -0.14, "HSE06": -0.12, "PBEsol": -0.13}, "initial-state_part_in_r²SCAN_eV": -0.17, "final-state_part_in_r²SCAN_eV": 0.03}], "in_r²SCAN": {"bader_charge_without_and_with_the_hole_e": [0.33, 0.0], "correction_for_the_hole's_images_already_included_eV": 2.52}}, {"line": "Ge 3d5/2", "atom": "Ge11", "which_is": "surface Ge bonded to 3 Ge, and to Co of the species", "atoms_like_it_with_itself": 1, "bond_lengths_ang": {"Ge": [2.45, 2.47, 2.47], "species Co": [2.47]}, "height_over_the_clean_face's_outermost_heavy_atom_ang": -0.5, "binding_energy_eV": {"r²SCAN": 33.8, "HSE06": 33.86, "PBEsol": 33.84}, "shifts": [{"from": "the substrate's own line", "eV": {"r²SCAN": 0.0, "HSE06": 0.04, "PBEsol": 0.02}, "initial-state_part_in_r²SCAN_eV": 0.05, "final-state_part_in_r²SCAN_eV": -0.05}], "in_r²SCAN": {"bader_charge_without_and_with_the_hole_e": [0.13, -0.21], "correction_for_the_hole's_images_already_included_eV": 2.54}}], "agreement_of_the_functionals": {"shifts_whose_sign_they_agree_on": 10, "shifts_whose_sign_they_disagree_on": 0, "other_shifts_within_0.1_eV_of_zero_in_one_or_more": 1, "their_mean_span": "0.14 eV, or 10% of the shifts' mean size"}, "clean_face's_top_atoms'_binding_energies_in_r²SCAN_eV": ["Ge bonded to 3 Ge, 0.0 Å deep: 33.29", "Ge bonded to 4 Ge, 1.6 Å deep: 33.65", "Ge bonded to 3 Ge, 0.8 Å deep: 33.86"], "structure": {"about": "In Å, with z along the outward normal. The atoms with lines are numbered, and the rest of the species and the slab's nearest atoms follow.", "cell_ang": [[11.313, 0.0, 0.0], [0.0, 11.313, 0.0], [0.0, 0.0, 26.0]], "atoms": ["Co1 0.00 0.00 0.00", "C2 -1.88 1.14 -0.39", "O3 0.29 0.19 2.88", "O4 -4.07 -0.71 2.59", "Co5 -1.59 -1.44 1.27", "C6 -3.06 -0.92 2.08", "C7 -1.94 -0.25 -0.26", "C8 -0.17 -0.11 1.86", "C9 -2.04 3.64 -0.03", "Ge10 -1.81 1.51 -2.41", "Ge11 0.00 -0.18 -2.46", "C -3.98 2.14 0.36", "C -2.45 2.26 0.49", "C -2.06 2.23 1.97", "C -0.92 -2.43 2.59", "O -0.50 -3.06 3.44", "C -1.91 -2.92 0.31", "O -2.14 -3.94 -0.16", "C 1.16 1.31 0.10", "O 1.99 2.09 0.22", "C 1.01 -1.40 -0.32", "O 1.72 -2.29 -0.47", "H -4.47 2.97 0.88", "H -4.35 1.20 0.78", "H -4.29 2.18 -0.69", "H -0.96 3.76 -0.05", "H -2.43 3.82 -1.04", "H -2.46 4.42 0.61", "H -2.29 1.29 2.46", "H -0.99 2.43 2.09", "H -2.61 3.01 2.49", "H -2.22 -0.83 -1.14", "Ge 1.94 0.68 -3.69", "Ge -3.71 0.47 -3.60", "Ge -0.89 -2.15 -3.65", "Ge -0.73 3.44 -3.56", "Ge -4.74 -1.22 -2.01", "Ge -3.06 -2.93 -2.83", "Ge 0.97 4.49 -2.02", "Ge 2.71 2.83 -2.81", "Ge 0.49 2.05 -5.19", "Ge -5.55 -5.98 -1.98"]}, "run_times": ["the ground state of a slab in VASP, in PBEsol and then r²SCAN, with its answer to a field (102 atoms): 1,788 s on 16 vCPUs (AMD EPYC).", "the ground state of a slab in VASP, in PBEsol and then r²SCAN and then HSE06 (102 atoms): 4,402 s on 16 vCPUs (AMD EPYC).", "a core hole of a slab in VASP, in PBEsol and then r²SCAN, 11 runs (102 atoms): 770 to 1,195 s each on 16 vCPUs (AMD EPYC, Intel Xeon).", "a core hole of a slab in VASP, in PBEsol and then r²SCAN and then HSE06, 11 runs (102 atoms): 1,982 to 3,727 s each on 16 vCPUs (AMD EPYC, Intel Xeon)."]}